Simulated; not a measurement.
{"formula": "La3AlO6", "space_group": "Cmc2_1", "property": "Seebeck coefficient against doping and temperature", "of": {"carriers": "holes"}, "method": {"name": "Boltzmann equation at a constant relaxation time, on HSE06's bands with spin–orbit coupling, as our own script fitted them to its levels and r²SCAN's", "program": "The DFT code and BoltzTraP2 26.3.1"}, "notes": ["BoltzTraP2 interpolated the bands from 80 k-points that symmetry leaves distinct, and misses further points near the edges by about 3 meV.", "Each mass is that of one parabolic band with as many holes and the same conductivity or Seebeck coefficient.", "The values without an axis are for grains of all orientations side by side.", "While one sign of carrier conducts, the coefficient depends on how the relaxation time changes with energy, and not on its length. The second set of values has scattering in proportion to the density of states, which in doped crystals missed measurements by more, nearly always falling short, and sometimes had the wrong sign.", "Doping only moves the Fermi level in the static crystal's bands, which is crude at 10²¹ per cm³. Phonon drag and polarons are left out, and whether the crystal can be so doped or so heated isn't calculated.", "The remaining notes are on the crystal's structure and ground state.", "The gap in r²SCAN is typically 20 to 30% too narrow, by our tests."], "caution": "Some of these results are doubtful; see the notes after them.", "structure": {"cell": {"a": 9.367, "b": 11.782, "c": 5.637}, "sites": [["La", "4a", 0, 0.1062, 0], ["La", "8b", 0.1929, 0.3924, 0.0357], ["Al", "4a", 0, 0.307, 0.5763], ["O", "4a", 0, 0.2875, 0.2642], ["O", "4a", 0, 0.4487, 0.6876], ["O", "8b", 0.147, 0.2418, 0.726], ["O", "8b", 0.159, 0.0107, 0.2715]], "relaxed_in": "r²SCAN", "starting_structure": "a calculated one from the Materials Project"}, "values": {"net_doping_per_cm3": [1e+18, 1e+19, 1e+20, 1e+21], "seebeck_coefficient_microvolt_per_K": {"300 K": [655, 457, 262, 87], "600 K": [743, 545, 348, 159], "900 K": [798, 599, 402, 209]}, "seebeck_coefficient_with_scattering_by_density_of_states_microvolt_per_K": {"300 K": [592, 394, 200, 28], "600 K": [682, 484, 286, 96], "900 K": [738, 540, 342, 148]}, "seebeck_coefficient_by_axis_microvolt_per_K": {"a": {"300 K": [688, 489, 293, 112], "600 K": [780, 582, 384, 196], "900 K": [834, 636, 438, 245]}, "b": {"300 K": [657, 459, 262, 88], "600 K": [751, 552, 355, 170], "900 K": [812, 614, 416, 225]}, "c": {"300 K": [649, 451, 256, 81], "600 K": [732, 534, 337, 146], "900 K": [783, 584, 386, 192]}}, "conductivity_over_relaxation_time_1e18_per_ohm_m_s": {"300 K": [0.011, 0.11, 1.0, 7.3], "600 K": [0.0059, 0.059, 0.58, 4.7], "900 K": [0.0037, 0.037, 0.36, 3.2]}, "conductivity_over_relaxation_time_by_axis_1e18_per_ohm_m_s": {"a": {"300 K": [0.0038, 0.038, 0.38, 3.3], "600 K": [0.0028, 0.028, 0.27, 2.5], "900 K": [0.0021, 0.021, 0.21, 1.9]}, "b": {"300 K": [0.0054, 0.054, 0.53, 3.7], "600 K": [0.0031, 0.031, 0.3, 2.5], "900 K": [0.002, 0.02, 0.2, 1.8]}, "c": {"300 K": [0.023, 0.23, 2.2, 15], "600 K": [0.012, 0.12, 1.2, 9.0], "900 K": [0.007, 0.07, 0.69, 5.9]}}, "fermi_level_below_the_valence_band_top_eV": {"300 K": [-0.14, -0.08, -0.02, 0.07], "600 K": [-0.35, -0.23, -0.11, 0.03], "900 K": [-0.58, -0.4, -0.22, -0.04]}, "conductivity_mass_in_electron_masses": {"300 K": [2.6, 2.6, 2.7, 3.9], "600 K": [4.8, 4.8, 4.9, 6.1], "900 K": [7.6, 7.6, 7.7, 8.8]}, "seebeck_mass_in_electron_masses": {"300 K": [3.5, 3.5, 3.5, 3.1], "600 K": [3.5, 3.5, 3.4, 3.3], "900 K": [3.5, 3.5, 3.5, 3.4]}, "highest_power_factor_over_relaxation_time_1e10_W_per_m_K2_s": {"300 K": 8.6, "600 K": 12, "900 K": 14}, "doping_at_that_power_factor_per_cm3": {"300 K": 3e+20, "600 K": 7e+20, "900 K": 1e+21}, "seebeck_coefficient_at_that_power_factor_microvolt_per_K": {"300 K": 175, "600 K": 186, "900 K": 209}, "gap_of_these_bands_eV": 5.79}, "ground_state": {"method": "r²SCAN", "program": "dft", "energy_above_hull_meV_per_atom": 23, "magnetic_order": "none"}, "notes_on_the_results": {"notes": ["The bands are r²SCAN's, corrected by a fit to HSE06's own levels at 38 k-points. Near the edges the fit misses a point that is left out of it by about 7 meV, on average.", "The bands have a gap of 5.79 eV, against a gap of 4.72 eV in r²SCAN with spin–orbit coupling. HSE06 places f bands only roughly, so these results would be unreliable if the narrow f bands of La lay near a band edge, which this calculation doesn't tell.", "Within 0.3 eV of their top, the valence bands have maxima at the zone-boundary point k = (0, 1, 0) (one valley), at Γ (one valley, 0.04 eV lower), at a point near k = (0.02, 0.4, 0) (one valley, with one spin, 0.13 eV lower), at the zone-boundary point k = (0, 0, 0.5) (one valley, 0.20 eV lower) and further off at other points. Here k is in the reciprocal axes of the conventional cell. Valleys with a barrier of under 15 meV between them count as one. Where the coupling parts the spins, a valley that is named for a point may lie beside it.", "The highest power factor is sought among the dopings of 10¹⁷ to 10²¹ per cm³ that give the coefficient the carriers' own sign, and leave the Fermi level within 0.5 eV of the gap. At 900 K it is still rising at one of those limits."], "on_the_method": {"known_error": "In our only tests with gaps over 1 eV in r²SCAN, on three oxides and TiCoSb, whose gaps reach 2.2 eV, it fell short of all 14 measured coefficients, typically by a third."}}, "run_times": {"this_property": ["r²SCAN+SOC single point with band energies, 5 runs (20 atoms, 32 k-points): from 28 s (bands at 4 k-points) to 1.8 min (bands at 65 k-points) on 16 vCPUs (AMD EPYC), summing to 4.6 min.", "Gaussian-process model of a hybrid's correction to the bands, 3 runs: 1 to 2 s each on 4 vCPUs (AMD EPYC), summing to 4 s.", "HSE06+SOC single point with band energies, 4 runs (20 atoms, 3×3×3 k-mesh, light settings): from 2.9 min (bands at 6 k-points) to 4.6 min (bands at 9 k-points) on 32 vCPUs (AMD EPYC), summing to 15 min.", "BoltzTraP2, band interpolation and Boltzmann transport (20 atoms, 50 bands, 80 irreducible k-points): 9 s on 4 vCPUs (AMD EPYC).", "BoltzTraP2, band interpolation and search for valleys (20 atoms, 50 bands, 80 irreducible k-points): 2 s on 4 vCPUs (AMD EPYC).", "Together these used 9.0 vCPU-hours."]}}